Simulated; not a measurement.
{"formula": "Hg3GeO2F6", "space_group": "P-3m1", "property": "effective masses", "method": {"name": "r²SCAN+rVV10 without spin–orbit coupling or phonons, as the bare bands' conductivity masses, averaged over each edge's carriers at 300 K", "program": "The DFT code and BoltzTraP2 26.3.1", "known_error": "We have no test on bands as narrow as its holes', whose masses depend strongly on the functional, and whose real carriers often hop as small polarons, while in our tests the electrons' masses of 12 semiconductors were 8% off HSE06's."}, "notes": ["A carrier's mass is the harmonic mean over directions.", "The distance to the next band is the least at one k-point, among the states within 0.1 eV of the edge.", "Spin–orbit coupling on its heavy atoms can change the masses markedly.", "The remaining notes are on the crystal's structure and ground state.", "The gap of a halide in r²SCAN+rVV10 is typically 25 to 35% too narrow, by our tests."], "values": {"electron_mass_mₑ": 0.61, "electron_masses_by_direction_mₑ": {"in the ab plane": 0.51, "along c": 1.0}, "electron_density_of_states_mass_mₑ": 0.63, "effective_density_of_conduction_states_at_300_K_per_cm3": 1.3e+19, "conduction_bottom_at": "Γ", "distance_to_the_next_conduction_band_eV": 3.92, "hole_mass_mₑ": 4.2, "hole_masses_by_direction_mₑ": {"in the ab plane": 3.2, "along c": 10}, "hole_density_of_states_mass_mₑ": 4.9, "effective_density_of_valence_states_at_300_K_per_cm3": 2.7e+20, "valence_top_at": "A", "distance_to_the_next_valence_band_eV": 0.09}, "structure": {"cell": {"a": 6.804, "c": 4.783}, "sites": [["Hg", "3e", 0.5, 0, 0], ["Ge", "1b", 0, 0, 0.5], ["O", "2d", "1/3", "2/3", 0.1221], ["F", "6i", 0.1261, 0.8739, 0.7138]], "relaxed_in": "r²SCAN+rVV10", "starting_structure": "a calculated one, made by putting other elements into a structure from the Materials Project or the Crystallography Open Database and relaxing it with the learned potential PET-OMat"}, "ground_state": {"method": "r²SCAN+rVV10", "program": "dft", "energy_above_hull_meV_per_atom": 0, "magnetic_order": "none"}, "run_times": {"this_property": ["r²SCAN+rVV10 single point with band energies (12 atoms, 60 k-points, bands at 37 k-points): 19 s on 4 vCPUs (Intel Xeon).", "r²SCAN+rVV10 single point with band energies, 4 runs (12 atoms, 60 k-points): from 6 s (bands at 81 k-points) to 15 s (bands at 227 k-points) on 16 vCPUs (AMD EPYC), summing to 45 s.", "BoltzTraP2, band interpolation and Boltzmann transport (12 atoms, 4 bands, 305 irreducible k-points): 4 s on 4 vCPUs (AMD EPYC).", "Together these used 14 vCPU-minutes."]}}